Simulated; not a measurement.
{"formula": "Sr7CaCo2Fe6O24", "space_group": "Amm2", "property": "band gap", "method": {"name": "HSE06, without phonons or spin–orbit coupling", "program": "dft", "known_error": "In our tests HSE06 and r²SCAN disagreed on which magnets are half-metals, as on Co₂MnSi and Co₂FeSi, and we have no test of one spin's gap against measurement."}, "notes": ["HSE06 exaggerates a metal's splitting of the spins, and can make a half-metal of one that really has no such gap, or no moments.", "The calculation keeps the crystal's symmetry, so it could miss a gap that needs orbitals or charges to order, or atoms to pair.", "The remaining notes are on the crystal's structure and ground state.", "r²SCAN+U can choose the wrong magnetic order, or give one to a crystal that really has none."], "caution": "The crystal's structure or ground state is in some doubt; see the notes after the results.", "values": {"band_gap_eV": 0.0, "gap_of_one_spin_eV": 1.24, "sizes_of_the_largest_moments_within_atomic_spheres_μB": {"Fe": 3.52, "Co": 2.76, "O": 0.21}}, "structure": {"cell": {"a": 7.702, "b": 10.804, "c": 10.848}, "sites": [["Sr", "2a", 0, 0, 0], ["Sr", "2a", 0, 0, 0.4975], ["Sr", "2b", 0.5, 0, 0.0008], ["Sr", "4d", 0, 0.2479, 0.2486], ["Sr", "4e", 0.5, 0.2479, 0.2487], ["Ca", "2b", 0.5, 0, 0.4949], ["Co", "4c", 0.2507, 0, 0.2494], ["Fe", "4c", 0.2508, 0, 0.7479], ["Fe", "8f", 0.2508, 0.2492, 0.4988], ["O", "2a", 0, 0, 0.2546], ["O", "2a", 0, 0, 0.7552], ["O", "2b", 0.5, 0, 0.245], ["O", "2b", 0.5, 0, 0.7368], ["O", "4d", 0, 0.2503, 0.4925], ["O", "4e", 0.5, 0.2459, 0.5049], ["O", "8f", 0.2458, 0.1247, 0.1237], ["O", "8f", 0.258, 0.1259, 0.8738], ["O", "8f", 0.2588, 0.1226, 0.3761], ["O", "8f", 0.2438, 0.1251, 0.623]], "relaxed_in": "r²SCAN+U (U = 2.3 eV on Co and 2.5 eV on Fe)", "starting_structure": "a calculated one from the Materials Project"}, "ground_state": {"method": "r²SCAN+U", "program": "dft", "energy_above_hull_meV_per_atom": 36, "band_gap_eV": 0.0, "magnetic_order": "ferromagnetic", "kind_of_order_is_decided_in_this_method": false}, "notes_on_the_results": {"notes": ["It is a half-metal in HSE06: the minority spin has a gap of 1.24 eV, with the Fermi level about 0.7 eV above the gap's lower edge.", "In r²SCAN+U it is a half-metal too.", "The remaining notes are on the crystal's structure and ground state.", "The magnetic order is undecided, since the lowest states are too close to rank with confidence.", "The crystal comes out as a metal with its U, which suits insulators: a U favours moments, and an order of charges or orbitals that would open a gap can be missed."]}, "run_times": {"this_property": ["HSE06 single point with band energies, 2 runs (40 atoms, 32 k-points, bands at 3 k-points, spin-polarised): 14 to 28 min each on 32 vCPUs (AMD EPYC).", "PBEsol+U single point, 6 runs (40 atoms, 8 k-points, spin-polarised): 27 to 68 s each on 4 vCPUs (Intel Xeon), summing to 4.7 min.", "PBEsol+U search for the lowest filling of the orbitals (40 atoms, 8 k-points, spin-polarised, light settings): 13 min on 16 vCPUs (Intel Xeon).", "Together these used 26 vCPU-hours."]}}